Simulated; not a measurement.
{"formula": "KCuSeBr6", "space_group": "C2", "property": "spin–orbit splittings at the band edges", "method": {"name": "r²SCAN with spin–orbit coupling", "program": "dft", "known_error": "In our tests on 11 semiconductors with no atom heavier than tellurium, r²SCAN's split-off energies were typically 5% under the measured ones (in Carrier and Wei, arXiv:cond-mat/0403409), while its gaps are usually too narrow, and its spin splittings have had only one test against measurement (Sakano et al., arXiv:1205.3005)."}, "notes": ["The bands, and so the gap, were made self-consistent with spin–orbit coupling, with no atom moved.", "Coordinates of k are in the reciprocal axes of the conventional cell.", "The remaining notes are on the crystal's structure and ground state.", "r²SCAN binds monovalent Cu in halides too weakly against divalent Cu and the metal, by 0.3 to 0.5 eV for each Cu atom in our tests against measurement. So it makes the real CuCl, CuBr and CuI unstable, and halides with less Cu too stable.", "r²SCAN+rVV10 puts Cu's and Ag's filled d levels too high, so such a compound's gap is typically 1 to 2 eV too narrow, and can close."], "structure": {"cell": {"a": 6.513, "b": 12.775, "c": 6.783, "beta": 98.48}, "sites": [["K", "2a", 0, 0, 0], ["Cu", "2b", 0, 0.4007, 0.5], ["Se", "2b", 0, 0.6921, 0.5], ["Br", "4c", 0.1548, 0.5329, 0.3038], ["Br", "4c", 0.2059, 0.8224, 0.3073], ["Br", "4c", 0.202, 0.2085, 0.2117]], "relaxed_in": "r²SCAN+rVV10", "starting_structure": "a calculated one from the Alexandria database"}, "values": {"r²SCAN_gap_without_the_coupling_eV": 1.01, "r²SCAN_gap_with_the_coupling_eV": 0.92, "valence_top_at": "near k = (0.19, 1, 0.01)", "conduction_bottom_at": "near k = (0.18, 0, −0.31)", "valence_spin_splitting_meV": 34, "conduction_spin_splitting_meV": 140}, "ground_state": {"method": "r²SCAN+rVV10", "program": "dft", "energy_above_hull_meV_per_atom": 109, "magnetic_order": "none"}, "notes_on_the_results": {"notes": ["Without the coupling, neither edge is a threefold level that lies clear of the other bands, so no split-off energy is given.", "Spins at the valence edge: the band's two branches lie 34 meV apart. The edge lies 0.192 Å⁻¹ from the zone-boundary point k = (0, 1, 0), where time reversal makes them meet, and 31 meV higher than the band there. The mean of the two branches is higher at the edge too, and without the coupling the edge already lies 0.17 Å⁻¹ from that point. So it has been moved by something besides the splitting, and no linear coefficient describes it. Close to that point the band's branches part by 2αk, with α of 0.23 eV Å along [1 0 0] and next to nothing across it, which doesn't count as the edge's.", "Spins at the conduction edge: the band's two branches lie 144 meV apart, with their spins roughly along [1 0 1]. The edge is a valley away from the k-points at which time reversal makes them meet, so it has no linear coefficient. Of such points the band comes nearest to the edge at the zone-boundary point k = (0, 0, 0.5), 69 meV higher, near which its branches part by 2αk, with α of 0.48 eV Å roughly along [2 0 1], 0.10 along [1 0 −3], and next to nothing at right angles to both."]}, "run_times": {"this_property": ["r²SCAN single point, 2 runs (9 atoms): 12 s (36 k-points) and 27 s (144 k-points) on 4 vCPUs (Intel Xeon).", "r²SCAN single point with band energies (9 atoms, 36 k-points, bands at 93 k-points): 21 s on 16 vCPUs (Intel Xeon).", "r²SCAN single point with band energies, 2 runs (9 atoms, 36 k-points): 21 s (bands at 20 k-points) and 24 s (bands at 28 k-points) on 4 vCPUs (Intel Xeon).", "r²SCAN+SOC single point with band energies (9 atoms, 36 k-points, with a search for the band edges over many further k-points): 51 s on 16 vCPUs (Intel Xeon).", "Together these used 25 vCPU-minutes."]}}